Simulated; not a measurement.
{"formula": "C11H9F2N3O", "space_group": "P-1", "property": "orbital make-up of the electronic states", "method": {"name": "r²SCAN+rVV10, with Löwdin's projections of the states", "program": "our DFT code", "known_error": "In our tests on 61 crystals, our DFT code and VASP agreed within 0.05 eV on a centre and 1 point on a share nine times in ten, but another choice of orbitals often changes a share by 10 to 60% of itself, and typically moves a centre by 0.1 eV, or by 0.3 for an early metal's d and 0.7 for a metal's p."}, "notes": ["Our DFT code projects the states on free atoms' orbitals, made orthogonal by Löwdin's method, and our own script averages over energy, so counts and shares are approximate.", "A shell's centre is the mean energy of the middle 80% of its filled states, over all its element's atoms, and its marks are the means around their 10% and 90% points. Its count includes its share of the bonds, so a formally empty shell has one too.", "What a shell has below the lowest energy that is counted, as in the 2s bands of N, O and F, is left out, so its count can be short.", "Energies are from the valence-band top, and states are counted down to −12 eV. A shell may have gaps between its marks, so its centre is a mean and needn't be a level. Weight in a distant band can pull a mark far out, and the centre too.", "The shares of the highest filled and the lowest empty state are means over any states that are degenerate with them. Those within 0.3 eV can differ, since a flatter band nearby can outweigh that state.", "The rest of the states lies in shells that aren't named, such as most elements' outer s, or in no orbital, as between the atoms.", "The remaining notes are on the crystal's structure and ground state.", "In a crystal of molecules, the gap in r²SCAN+rVV10 was typically 35 to 45% narrower than by G₀W₀ in our tests."], "values": {"filled_shells": {"C 2p": {"electrons_per_atom": 2.7, "centre_eV": -4.8, "lower_mark_eV": -9.3, "upper_mark_eV": -0.6}, "H 1s": {"electrons_per_atom": 0.7, "centre_eV": -5.41, "lower_mark_eV": -9.7, "upper_mark_eV": -2.7}, "O 2p": {"electrons_per_atom": 4.6, "centre_eV": -2.84, "lower_mark_eV": -6.4, "upper_mark_eV": -0.1}, "N 2p": {"electrons_per_atom": 3.5, "centre_eV": -3.73, "lower_mark_eV": -9.8, "upper_mark_eV": -0.5}, "F 2p": {"electrons_per_atom": 5.3, "centre_eV": -5.71, "lower_mark_eV": -9.1, "upper_mark_eV": -2.8}}, "shares_within_0.3_eV_of_the_valence_band_top_percent": {"C 2p": 39, "O 2p": 38, "N 2p": 17, "H 1s": 2, "F 2p": 1, "the rest": 3}, "shares_within_0.3_eV_of_the_conduction_band_bottom_percent": {"C 2p": 73, "O 2p": 18, "F 2p": 3, "H 1s": 3, "the rest": 3}, "shares_of_the_highest_filled_state_percent": {"C 2p": 38, "O 2p": 34, "N 2p": 23, "H 1s": 2, "F 2p": 1, "the rest": 3}, "shares_of_the_lowest_empty_state_percent": {"C 2p": 72, "O 2p": 19, "F 2p": 3, "H 1s": 3, "the rest": 4}}, "structure": {"cell": {"a": 6.777, "b": 7.336, "c": 11.017, "alpha": 103.58, "beta": 89.84, "gamma": 110.63}, "sites": [["C", "2i", 0.0449, 0.2012, 0.2367], ["C", "2i", 0.0463, 0.2357, 0.1089], ["C", "2i", 0.0734, 0.2912, 0.868], ["C", "2i", 0.0943, 0.8092, 0.5551], ["C", "2i", 0.1195, 0.7431, 0.0816], ["C", "2i", 0.1276, 0.7687, 0.9613], ["C", "2i", 0.1354, 0.7895, 0.6857], ["C", "2i", 0.236, 0.2689, 0.0512], ["C", "2i", 0.253, 0.2976, 0.9314], ["C", "2i", 0.342, 0.8672, 0.3862], ["C", "2i", 0.4557, 0.6352, 0.3854], ["H", "2i", 0.0617, 0.298, 0.4866], ["H", "2i", 0.1014, 0.9612, 0.5588], ["H", "2i", 0.1584, 0.6481, 0.682], ["H", "2i", 0.258, 0.7497, 0.1339], ["H", "2i", 0.2818, 0.9097, 0.732], ["H", "2i", 0.3081, 0.9923, 0.3679], ["H", "2i", 0.371, 0.2702, 0.1042], ["H", "2i", 0.3981, 0.3206, 0.8853], ["H", "2i", 0.4589, 0.4662, 0.6371], ["O", "2i", 0.1927, 0.1682, 0.2779], ["N", "2i", 0.2542, 0.7743, 0.4745], ["N", "2i", 0.3252, 0.6237, 0.4754], ["N", "2i", 0.4712, 0.7827, 0.3271], ["F", "2i", 0.0873, 0.32, 0.7516], ["F", "2i", 0.3159, 0.802, 0.9128]], "relaxed_in": "r²SCAN+rVV10", "starting_structure": "a measured one from the Crystallography Open Database"}, "ground_state": {"method": "r²SCAN+rVV10", "program": "our DFT code", "energy_above_hull_meV_per_atom": 327, "magnetic_order": "none"}, "notes_on_the_results": {"notes": ["The remaining notes are on the crystal's structure and ground state.", "Its volume ends 8% smaller than in the measured structure from which it began. The calculation leaves out thermal and zero-point expansion."]}, "run_times": {"this_property": ["Our DFT code, r²SCAN+rVV10 single point with density of states (52 atoms, 48 k-points, 486-point k-mesh for the density of states): 2.0 min on 16 vCPUs (AMD EPYC)."]}}